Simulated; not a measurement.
{"formula": "La3ScIn4", "space_group": "P4/mmm", "property": "electric field gradients and quadrupole couplings", "method": {"name": "r²SCAN", "program": "dft", "known_error": "In our tests on 74 crystals, 83 quadrupole couplings of various elements lay typically 10% from the measured ones, and within 25% four times in five, though small ones can be far off."}, "notes": ["The gradients are for atoms at rest. Vzz is the tensor's principal value of largest size. A coupling is the size of eQVzz/h, for the isotope's tabulated quadrupole moment Q (Stone, IAEA, INDC(NDS)-0833, 2021). A site's number counts its element's sites in the structure's order.", "Spin–orbit coupling is left out, which can move the gradients at and beside In. In our tests it moved some heavy elements' by next to nothing, and Bi's in Bi₂Se₃ by over half."], "caution": "Some of these results are doubtful; see the notes after them.", "values": {"sites": {"La1": {"Vzz_1e21_V_per_m2": -3.54, "asymmetry": 0.0, "isotope": "139La", "quadrupole_coupling_size_MHz": 17.7, "highest_NQR_line_MHz": 3.78}, "La2": {"Vzz_1e21_V_per_m2": -4.5, "asymmetry": 0.0, "isotope": "139La", "quadrupole_coupling_size_MHz": 22.4, "highest_NQR_line_MHz": 4.8}, "Sc": {"Vzz_1e21_V_per_m2": 0.84, "asymmetry": 0.0, "isotope": "45Sc", "quadrupole_coupling_size_MHz": 4.45, "highest_NQR_line_MHz": 0.953}, "In1": {"Vzz_1e21_V_per_m2": -5.65, "asymmetry": 0.0, "Vzz_axis": "along c", "isotope": "115In", "quadrupole_coupling_size_MHz": 106, "highest_NQR_line_MHz": 17.6}, "In2": {"Vzz_1e21_V_per_m2": -1.12, "asymmetry": 0.0, "Vzz_axis": "along c (towards a neighbouring In)", "isotope": "115In", "quadrupole_coupling_size_MHz": 20.9, "highest_NQR_line_MHz": 3.49}}}, "structure": {"cell": {"a": 3.774, "c": 16.081}, "sites": [["La", "1a", 0, 0, 0], ["La", "2g", 0, 0, 0.2654], ["Sc", "1b", 0, 0, 0.5], ["In", "2h", 0.5, 0.5, 0.1334], ["In", "2h", 0.5, 0.5, 0.4009]], "relaxed_in": "r²SCAN", "starting_structure": "a calculated one from the Alexandria database"}, "ground_state": {"method": "r²SCAN", "program": "dft", "energy_above_hull_meV_per_atom": 29, "magnetic_order": "none"}, "notes_on_the_results": {"notes": ["At In2, a coarser mesh of k-points changes the gradient by 9%.", "By Löwdin's projections, In1's p orbital along the axis of Vzz holds 0.77 electrons, and the two across it 0.69 each on average; In2's p orbital along the axis of Vzz holds 0.77 electrons, and the two across it 0.79 each on average. These counts move charge from anions to cations, so they compare only between sites with like neighbours, and to about 0.03 electron. In our tests an imbalance of under 0.2 electron followed the gradient poorly.", "At La1, La2 and Sc, a coarser mesh of k-points may change the gradient by up to a quarter, or by 0.04 × 10²¹ V/m² where it is small."]}, "run_times": {"this_property": ["r²SCAN single point with electric field gradients (8 atoms, 1,734 k-points): 17 s on 16 vCPUs (AMD EPYC).", "r²SCAN single point with electric field gradients (8 atoms, 864 k-points): 21 s on 4 vCPUs (AMD EPYC).", "r²SCAN single point (8 atoms, 507 k-points): 23 s on 4 vCPUs (AMD EPYC).", "Together these used 7.5 vCPU-minutes."]}}